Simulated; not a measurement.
{"formula": "Y3Ga5SnO14", "space_group": "P321", "property": "spin–orbit splittings at the band edges", "method": {"name": "r²SCAN with spin–orbit coupling", "program": "dft", "known_error": "In our tests on 11 semiconductors with no atom heavier than tellurium, r²SCAN's split-off energies were typically 5% under the measured ones (in Carrier and Wei, arXiv:cond-mat/0403409), while its gaps are usually too narrow, and its spin splittings have had only one test against measurement (Sakano et al., arXiv:1205.3005)."}, "notes": ["The bands, and so the gap, were made self-consistent with spin–orbit coupling, with no atom moved.", "Coordinates of k are in the reciprocal axes of the conventional cell.", "The remaining notes are on the crystal's structure and ground state.", "The gap in r²SCAN is typically 20 to 30% too narrow, by our tests."], "values": {"r²SCAN_gap_without_the_coupling_eV": 4.03, "r²SCAN_gap_with_the_coupling_eV": 4.02, "valence_top_at": "near k = (0, 0, 0.17)", "conduction_bottom_at": "Γ", "valence_spin_splitting_meV": 16, "conduction_spin_splitting_meV": 0, "conduction_spin_splitting_coefficient_α_eV_Å": "under 0.05"}, "structure": {"cell": {"a": 7.997, "c": 5.099}, "sites": [["Y", "3e", 0.4266, 0, 0], ["Ga", "2d", "1/3", "2/3", 0.4647], ["Ga", "3f", 0.7554, 0, 0.5], ["Sn", "1a", 0, 0, 0], ["O", "2d", "1/3", "2/3", 0.8188], ["O", "6g", 0.0721, 0.2303, 0.7535], ["O", "6g", 0.1334, 0.6714, 0.2889]], "relaxed_in": "r²SCAN", "starting_structure": "a guess, made by putting other elements into another crystal's structure, and relaxing or resizing it with learned potentials"}, "ground_state": {"method": "r²SCAN", "program": "dft", "energy_above_hull_meV_per_atom": 64, "magnetic_order": "none"}, "notes_on_the_results": {"notes": ["Without the coupling, neither edge is a threefold level that lies clear of the other bands, so no split-off energy is given.", "Spins at the valence edge: the band's two branches lie 16 meV apart, with their spins along [0 0 1]. The edge is a valley away from the k-points at which time reversal makes them meet, so it has no linear coefficient. Of such points the band comes nearest to the edge at Γ, 19 meV lower, near which its branches part by 2αk, with α of 0.16 eV Å along [0 0 1] and next to nothing across it.", "Spins at the conduction edge: the band's two branches lie within 1 meV of each other. Near Γ they have no splitting that is linear in k, or one with a coefficient under 0.05 eV Å."]}, "run_times": {"this_property": ["r²SCAN+SOC single point with band energies (23 atoms, 36 k-points, with a search for the band edges over many further k-points): 52 s on 16 vCPUs (AMD EPYC)."]}}